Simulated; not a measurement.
{"formula": "C14H10CdO6", "space_group": "P2/c", "property": "relaxed structure and formation energy", "method": {"name": "r²SCAN+rVV10", "program": "dft", "known_error": "On molecular and organic crystals with hydrogen in our tests, none with a Hubbard U, it put 14 formation energies 0.1 eV per atom below their measured enthalpies, and made volumes 5% too small, on average. Its competing phases and elements may have used any of our builds. Put on one zero, their energies agreed within 0.13 meV per atom in nine of ten, but about one magnetic run in fifty ended in another state."}, "notes": ["The hull is built from a list of measured and predicted phases of these elements, in the same method. Most of those were relaxed by a learned potential and then loosely by DFT, which in a few left the potential's cell as it was.", "The formation energy leaves out zero-point energy, which matters with so much hydrogen.", "An organic compound can lie far above the hull and still keep, since its bonds change only over high barriers.", "The groups are judged by their atoms' distances, and leave out bonds to metals.", "A label such as H1 counts that element's sites, in the structure's order.", "The formation energy is relative to hcp Cd, H₂ molecules, graphite and O₂ molecules.", "Our list of phases has no other structure of this formula, so none was compared.", "The gap in r²SCAN+rVV10 is typically 20 to 30% too narrow, by our tests."], "values": {"formation_energy_eV_per_atom": -0.421, "energy_above_hull_meV_per_atom": 184, "cohesive_energy_eV_per_atom": 5.25, "band_gap_eV": 3.19, "gap_is_direct": false, "least_direct_gap_eV": 3.21, "density_g_per_cm3": 2.08, "volume_Å3_per_atom": 9.94, "magnetic_order": "none", "covalent_groups_of_non_metals_per_formula_unit": {"H2O": 1, "C14H8O5": 1}, "dimensions_of_bonding": 2, "is_polar": false, "nearest_neighbours_Å": {"H–O": 0.98, "H–C": 1.08, "C–O": 1.26, "C–C": 1.38, "Cd–O": 2.23}, "neighbours": {"Cd": "7 O at 2.23 to 2.64 Å", "H1": "1 O at 0.98 Å, facing 1 O at 1.71 Å (O–H···O 158°)", "H2, H3, H4 and H5": "1 C at 1.08 Å", "C1": "2 O at 1.26 and 1.28 Å (121° apart) and 1 C at 1.48 Å", "C2": "3 C (2 at 1.40 and 1 at 1.48 Å)", "C3, C4, C5 and C6": "1 H at 1.08 Å and 2 C at 1.38 to 1.40 Å (C–C–C 119 to 121°)", "C7": "1 O at 1.37 Å and 2 C at 1.39 Å", "O1": "2 H at 0.98 Å (103° apart) and 1 Cd at 2.23 Å", "O2": "2 C at 1.37 Å (121° apart)", "O3": "1 C at 1.28 Å and 2 Cd at 2.37 and 2.64 Å", "O4": "1 C at 1.26 Å and 1 Cd at 2.24 Å (C–O–Cd 102°)"}, "shortest_distances_of_other_pairs_Å": {"Cd–C": 2.78, "Cd–Cd": 3.98}, "lowest_mixture_of_other_formulas": [{"formula": "C", "share_of_atoms": 0.452}, {"formula": "H2O", "space_group": "R-3", "share_of_atoms": 0.387, "formation_energy_eV_per_atom": -1.067, "structure_is_from": "the Materials Project"}, {"formula": "Cd(OH)2", "space_group": "Cm", "share_of_atoms": 0.161, "formation_energy_eV_per_atom": -1.19, "structure_is_from": "the Materials Project"}], "energy_above_that_mixture_meV_per_atom": 184}, "structure": {"cell": {"a": 14.211, "b": 6.393, "c": 6.914, "beta": 101.05}, "sites": [["Cd", "2e", 0, 0.1537, 0.25], ["H", "4g", 0.0357, 0.4019, 0.849], ["H", "4g", 0.1782, 0.4655, 0.124], ["H", "4g", 0.3254, 0.0715, 0.4598], ["H", "4g", 0.334, 0.3607, 0.7476], ["H", "4g", 0.4815, 0.1055, 0.0814], ["C", "4g", 0.15, 0.0743, 0.9695], ["C", "4g", 0.242, 0.1837, 0.0377], ["C", "4g", 0.2446, 0.3858, 0.1152], ["C", "4g", 0.3279, 0.0834, 0.0246], ["C", "4g", 0.3313, 0.4835, 0.1855], ["C", "4g", 0.4148, 0.1811, 0.0925], ["C", "4g", 0.4164, 0.3787, 0.1783], ["O", "2e", 0, 0.5031, 0.25], ["O", "2f", 0.5, 0.4848, 0.25], ["O", "4g", 0.0707, 0.171, 0.966], ["O", "4g", 0.1511, 0.1127, 0.4121]], "relaxed_in": "r²SCAN+rVV10", "before_relaxation": {"source": "a measured one from the Crystallography Open Database", "space_group": "P2/c", "cell": {"a": 14.423, "b": 6.453, "c": 7.307, "beta": 101.83}, "sites": [["Cd", "2e", 0, 0.158, 0.25], ["H", "4g", 0.025, 0.419, 0.842], ["H", "4g", 0.1906, 0.4531, 0.1356], ["H", "4g", 0.3199, 0.047, 0.474], ["H", "4g", 0.337, 0.3974, 0.7538], ["H", "4g", 0.4662, 0.1046, 0.0877], ["C", "4g", 0.1457, 0.0859, 0.9729], ["C", "4g", 0.2398, 0.1856, 0.0458], ["C", "4g", 0.2457, 0.3821, 0.1278], ["C", "4g", 0.3231, 0.0827, 0.0304], ["C", "4g", 0.3334, 0.4725, 0.1979], ["C", "4g", 0.4109, 0.1733, 0.0988], ["C", "4g", 0.4158, 0.3664, 0.1837], ["O", "2e", 0, 0.5036, 0.25], ["O", "2f", 0.5, 0.4719, 0.25], ["O", "4g", 0.0695, 0.1827, 0.9801], ["O", "4g", 0.1448, 0.0911, 0.4021]]}}, "measured": ["Measured at 298 K: a = 14.423 Å, b = 6.453 Å, c = 7.307 Å and β = 101.83° (Hu et al., Acta Crystallographica C, 2002; COD 2012773). The relaxed volume is 7.4% smaller. In the measured cell, the relaxed fractional coordinates put every atom but H within 0.18 Å of its measured place, and every H within 0.25 Å. A measured place of H is often rough, above all where it was found with X-rays, which hardly see H and put it too near the atom that it is bonded to."], "notes_on_the_results": {"notes": ["DFT reaches this structure both by itself and after a learned potential has taken the relaxation's first steps. No distortion of lower symmetry was looked for, except any that an order of spins or orbitals brings, so the crystal may be unstable against one.", "Its volume ends 7% smaller than in the measured structure from which it began. The calculation leaves out thermal and zero-point expansion.", "Through its 7 O, Cd shares edges with 2 Cd. That count leaves out C.", "The strongest bonds, judged by their lengths, form layers, and the shortest contact between those is H–O at 1.71 Å. Between atoms other than H it is O–O at 2.65 Å.", "No moments survive from a start with parallel spins.", "The band gap is indirect, from the zone-boundary point k = (0.5, 0, 0) to Γ. At their nearest, the two edges' k-points lie 0.23 Å⁻¹ apart. The least direct gap lies at Γ. Here k is in the reciprocal axes of the conventional cell."]}, "run_times": {"relaxation_and_ground_state": ["The learned potential PET-MAD, first guess at the structure, which DFT may not use (62 atoms): 46 s on 4 vCPUs (AMD EPYC).", "r²SCAN+rVV10 single point, 2 runs (62 atoms, 18 k-points, spin-polarised): 15 to 17 s each on 16 vCPUs (AMD EPYC).", "r²SCAN+rVV10 relaxation, 5 runs (62 atoms): from 10 s (18 k-points, 2 steps) to 32 s (18 k-points, 13 steps) on 16 vCPUs (AMD EPYC), summing to 1.8 min.", "r²SCAN+rVV10 single point with band energies, 2 runs (62 atoms, 18 k-points): 12 s (bands at 10 k-points) and 23 s (bands at 58 k-points) on 16 vCPUs (AMD EPYC).", "Together these used 49 vCPU-minutes."]}}